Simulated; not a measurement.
{"material": "AlN with Hf on 6.25% of the cation sites and compensating vacancies on 2.08% of the cation sites, as a (0001) film at -1% biaxial strain", "wanted": "its permittivity, stiffness and piezoelectric constants", "series": ["AlN with 3 Hf on cation sites and 1 cation vacancy, in a cell of 48 formula units, as a film: the strain changes", "AlN with 3 X on cation sites and 1 cation vacancy, in a cell of 48 formula units, as a film at -1% strain: the element X changes"], "method": "Plane-wave PAW DFT in our DFT code, at 0 K, in a neutral periodic cell of 48 formula units, Al44Hf3N48, with a smooth cutoff centred at 570 eV (510 in HSE06). Structures were searched with the learned potential PET-MAD, and relaxed on the forces of r²SCAN+rVV10. The cations are in one fixed quasi-random arrangement. Vacancies and guest anions are on the lowest sites that a search of the stress-free phase found. The film is a bulk cell with no surfaces, whose plane is held at this strain from the same composition's stress-free wurtzite phase (positive is tensile). Its height is free. Values in r²SCAN, PBEsol and LDA are each relaxed again in that functional, on its own lattice. Gaps are between the last filled and the first empty level on four k-points that include Γ, after a search for lower electronic states, and HSE06's are on the r²SCAN+rVV10 structures. Optical permittivities and Born charges are by perturbation theory, on k-points that our DFT code refines. The ions' harmonic response, the stiffness and the Berry phases are by finite differences on the k-point (¼, ¼, ¼).", "definitions": "Permittivities are relative and at fixed strain, stiffnesses are at fixed field, and piezoelectric constants are the proper ones. All are those of one domain, with no part from moving walls, hopping defects or a change of phase. Axis 3 is c, from a cation to the anion that it bonds along c, and the tensors are averaged about it. d33f = e33/C33 and e31f = e31 − e33·C13/C33 are a clamped film's, kt² = e33²/(e33² + ε₀·ε33·C33), and the sound speed is the longitudinal one at open circuit. Stiffnesses are the slopes of the stress in the strained state, and C13 is that of σ3. The effective polar frequency is that at which one vibration with all the Born charges' strength would give the ions' part of the permittivity. The shifts are means along axis 3, for a field or a strain along it, and linearity is tested only there. Coordinations are Hoppe's effective ones.", "known_errors": ["Mean errors of r²SCAN+rVV10 against measurements at room temperature, with marks that were set beforehand: undoped wurtzites' stiffness, 5% on 15 values (mark 10%); undoped wurtzites' piezoelectric constants, 17% on 6 values (mark 20%); undoped wurtzites' static permittivity, 8% on 5 values (mark 15%); AlScN's stiffness, 5% on 14 values (mark 10%) and 8% on 6 changes with doping (mark 50%); AlScN's piezoelectric constants e, 10% on 11 values (mark 20%) and 22% on 2 changes with doping (mark 50%); AlScN's piezoelectric constants d, 13% on 7 values (mark 30%); d33 in wurtzite alloys other than AlScN, 57% on 4 values (mark 30%), which misses; their gain in d33, 37% on 6 changes with doping (mark 50%); AlN alloys' coupling, 36% on 7 values (mark 30%) and 65% on 2 changes with doping (mark 50%), which misses; AlN alloys' sound speed, 6% on 5 values (mark 7%) and 20% on 3 changes with doping (mark 50%); AlN alloys' static permittivity, 19% on 8 values (mark 20%); wurtzites' optical permittivity, 12% on 11 values (mark 10%) and 37% on 5 changes with doping (mark 50%), which misses.", "For AlN and its alloys alone, the sizes were off by these amounts: static permittivity −35 to +15% (9 values); constants e −13 to +24% (14 values); constants d −22 to +28% (9 values); coupling −4 to +94% (7 values); stiffness −16 to +14% (19 values); optical permittivity −6 to −3% (3 values).", "Most alloys' measured values are films' or resonators', and laboratories differ by up to about half, so that error may not all be the method's. Strained films, GaN's piezoelectric constants and hosts other than AlN, GaN and ZnO weren't checked against measurements.", "Against denser k-meshes, in three alloys, the semilocal permittivities, stiffnesses and e33 moved by 0.2% at most, and the shears' e by under 2%.", "In 8 polar cells VASP, along our DFT code's patterns of shifts, differed on average by 12.6% in the ions' part of ε33, 1.2% in e33 and 0.3% in C33.", "In 12 nitride alloys, the standard deviation between two or three quasi-random arrangements was 0 to 8% in e33, 1 to 12% in d33f and 0 to 5% in ε33."], "phases": {"wurtzite": {"static_permittivity_33": {"r²SCAN+rVV10": 9.8, "r²SCAN": 9.81, "PBEsol": 10.49, "LDA": 10.24}, "static_permittivity_11": {"r²SCAN+rVV10": 8.13, "r²SCAN": 8.15, "PBEsol": 8.68, "LDA": 8.5}, "optical_permittivity_33": {"r²SCAN+rVV10": 4.59, "r²SCAN": 4.58, "PBEsol": 5.01, "LDA": 4.92}, "optical_permittivity_11": {"r²SCAN+rVV10": 4.38, "r²SCAN": 4.36, "PBEsol": 4.76, "LDA": 4.68}, "e33_C_per_m2": {"r²SCAN+rVV10": 1.49, "r²SCAN": 1.43, "PBEsol": 1.56, "LDA": 1.63}, "e31_C_per_m2": {"r²SCAN+rVV10": -0.62, "r²SCAN": -0.6, "PBEsol": -0.65, "LDA": -0.67}, "e15_C_per_m2": {"r²SCAN+rVV10": -0.4, "r²SCAN": -0.38, "PBEsol": -0.42, "LDA": -0.44}, "d33f_pm_per_V": {"r²SCAN+rVV10": 4.17, "r²SCAN": 4.01, "PBEsol": 4.79, "LDA": 4.78}, "e31f_C_per_m2": {"r²SCAN+rVV10": -1.09, "r²SCAN": -1.04, "PBEsol": -1.18, "LDA": -1.23}, "thickness_coupling_kt2_percent": {"r²SCAN+rVV10": 6.7, "r²SCAN": 6.2, "PBEsol": 7.5, "LDA": 7.9}, "C33_GPa": {"r²SCAN+rVV10": 356, "r²SCAN": 357, "PBEsol": 327, "LDA": 341}, "C11_GPa": {"r²SCAN+rVV10": 386, "r²SCAN": 385, "PBEsol": 357, "LDA": 374}, "C12_GPa": {"r²SCAN+rVV10": 153, "r²SCAN": 150, "PBEsol": 147, "LDA": 156}, "C13_GPa": {"r²SCAN+rVV10": 112, "r²SCAN": 110, "PBEsol": 111, "LDA": 117}, "C44_GPa": {"r²SCAN+rVV10": 107, "r²SCAN": 107, "PBEsol": 96, "LDA": 100}, "sound_speed_along_c_km_per_s": {"r²SCAN+rVV10": 9.84, "r²SCAN": 9.84, "PBEsol": 9.5, "LDA": 9.61}, "gap_eV": {"r²SCAN+rVV10": 3.19, "r²SCAN": 3.21, "PBEsol": 2.59, "LDA": 2.66, "HSE06": 3.96}, "lattice_constants_A": {"r²SCAN+rVV10": [3.107, 5.027], "r²SCAN": [3.111, 5.035], "PBEsol": [3.116, 5.037], "LDA": [3.091, 4.997]}, "what_explains_them_in_r²SCAN+rVV10": {"c_over_a": 1.618, "mean_u": 0.3826, "least_and_most_buckling_of_a_column_A": [0.11, 0.66], "volume_per_cation_site_A3": 21.02, "density_g_per_cm3": 3.943, "by_element": {"Al": {"coordination": 4.0, "bond_A": 1.883, "bader_charge_e": 2.5, "born_charge_11_33_e": [2.56, 2.7], "shift_against_N_pm_per_MV_per_cm": 0.21, "shift_against_N_pm_per_percent_of_strain": 0.87}, "Hf": {"coordination": 4.2, "bond_A": 2.04, "bader_charge_e": 2.34, "born_charge_11_33_e": [3.51, 3.97], "shift_against_N_pm_per_MV_per_cm": 0.33, "shift_against_N_pm_per_percent_of_strain": 1.95}, "N": {"coordination": 3.9, "bond_A": 1.889, "bader_charge_e": -2.44, "born_charge_11_33_e": [-2.56, -2.72]}}, "mean_stress_in_the_plane_GPa": -4.5, "vacancies'_and_guest_anions'_sites": [{"what": "cation vacancy", "bonded_sites": ["N", "N", "N", "N"], "nearest_dopant_A": 3.1}], "effective_polar_frequency_11_33_per_cm": [662, 595], "ions'_part_of_the_permittivity_33": {"linear": 5.2, "between fields of ±1 MV/cm": 5.2}, "with_the_ions_clamped": {"e33_C_per_m2": -0.5, "C33_GPa": 474}, "ions'_part_of_e33_C_per_m2": {"linear": 1.99, "between strains of ±0.5%": 1.99}}}}, "changes": {"from": "AlN with Hf on 6.25% of the cation sites and compensating vacancies on 2.08% of the cation sites, as a (0001) film at 0% biaxial strain", "the wurtzite phase's static permittivity along c": {"r²SCAN+rVV10": -0.22, "r²SCAN": -0.21, "PBEsol": -0.26, "LDA": -0.25, "methods_agree_on_the_sign": "yes"}, "the wurtzite phase's e33, in C/m²": {"r²SCAN+rVV10": -0.22, "r²SCAN": -0.22, "PBEsol": -0.24, "LDA": -0.24, "methods_agree_on_the_sign": "yes"}, "the wurtzite phase's d33 with its plane clamped, in pm/V": {"r²SCAN+rVV10": -1.05, "r²SCAN": -1.0, "PBEsol": -1.26, "LDA": -1.25, "methods_agree_on_the_sign": "yes"}, "the wurtzite phase's thickness coupling kt², in %": {"r²SCAN+rVV10": -2.4, "r²SCAN": -2.3, "PBEsol": -2.8, "LDA": -2.9, "methods_agree_on_the_sign": "yes"}, "the wurtzite phase's C33, in GPa": {"r²SCAN+rVV10": 29, "r²SCAN": 29, "PBEsol": 29, "LDA": 30, "methods_agree_on_the_sign": "yes"}}, "r²SCAN+rVV10_structure_of_the_wurtzite_phase": {"cell_A": [[9.321, 0.0, 0.0], [0.0, 10.763, 0.0], [0.0, 0.0, 10.055]], "fractional_positions": {"Al": "0.9994 0.0010 0.9999; 0.1659 0.2518 0.0012; 0.0024 0.1668 0.2513; 0.1651 0.4183 0.2501; 0.9954 0.9994 0.5033; 0.1641 0.2548 0.5020; 0.0018 0.1672 0.7511; 0.1624 0.4200 0.7509; 0.9995 0.5010 0.9990; 0.1652 0.7481 0.9986; 0.0041 0.6666 0.2515; 0.1629 0.9143 0.2449; 0.9981 0.4999 0.5011; 0.1613 0.7449 0.5038; 0.9923 0.6680 0.7479; 0.1608 0.9143 0.7552; 0.3328 0.9996 0.0008; 0.5015 0.2476 0.0050; 0.3305 0.1694 0.2473; 0.4975 0.4116 0.2538; 0.5037 0.2512 0.4984; 0.3304 0.1675 0.7569; 0.3319 0.5022 0.0043; 0.4971 0.7502 0.9942; 0.3277 0.6688 0.2515; 0.5001 0.9209 0.2455; 0.3288 0.5038 0.4949; 0.5037 0.7451 0.5064; 0.3295 0.6743 0.7473; 0.5041 0.9123 0.7535; 0.6685 0.9996 0.9991; 0.8351 0.2488 0.9999; 0.6689 0.1655 0.2506; 0.8386 0.4096 0.2517; 0.6726 0.9991 0.5014; 0.8348 0.2495 0.5024; 0.6704 0.1632 0.7504; 0.8370 0.4165 0.7495; 0.6713 0.4961 0.0023; 0.8362 0.7519 0.9931; 0.8381 0.9221 0.2511; 0.6726 0.5011 0.4986; 0.8326 0.7497 0.5069; 0.8335 0.9134 0.7481", "Hf": "0.3342 0.9961 0.5017; 0.5015 0.4224 0.7455; 0.6674 0.6678 0.2263", "N": "0.0024 0.0037 0.1888; 0.1659 0.2528 0.1901; 0.0021 0.1661 0.4413; 0.1644 0.4180 0.4383; 0.0019 0.0036 0.6912; 0.1684 0.2529 0.6916; 0.0021 0.1673 0.9402; 0.1680 0.4177 0.9408; 0.9989 0.5003 0.1887; 0.1657 0.7490 0.1875; 0.9981 0.6637 0.4386; 0.1552 0.9099 0.4354; 0.9999 0.4997 0.6896; 0.1612 0.7514 0.6913; 0.0003 0.6654 0.9384; 0.1659 0.9161 0.9439; 0.3303 0.0025 0.1942; 0.4998 0.2464 0.1932; 0.3324 0.1759 0.4371; 0.4987 0.4181 0.4442; 0.3298 0.0022 0.7038; 0.4990 0.2385 0.6872; 0.3334 0.1681 0.9449; 0.5003 0.4159 0.9508; 0.3342 0.5007 0.1933; 0.4811 0.7596 0.1862; 0.3313 0.6690 0.4379; 0.5132 0.9122 0.4330; 0.3190 0.5088 0.6824; 0.4792 0.7609 0.6835; 0.3317 0.6653 0.9381; 0.5005 0.9183 0.9423; 0.6685 0.0001 0.1883; 0.8361 0.2457 0.1895; 0.6680 0.1662 0.4401; 0.8365 0.4133 0.4382; 0.6668 0.9998 0.6897; 0.8360 0.2476 0.6912; 0.6669 0.1672 0.9404; 0.8355 0.4145 0.9397; 0.6682 0.4799 0.1926; 0.8522 0.7610 0.1869; 0.6681 0.6657 0.4373; 0.8342 0.9176 0.4383; 0.6789 0.4884 0.6795; 0.8459 0.7585 0.6856; 0.6670 0.6650 0.9937; 0.8341 0.9191 0.9385"}}, "run_times": ["one phase's search with PET-MAD, and its r²SCAN+rVV10 relaxations in our DFT code (95 atoms): 683 s on 4 vCPUs (AMD EPYC).", "one phase's search with PET-MAD, and its r²SCAN+rVV10 relaxations in our DFT code (95 atoms): 652 s on 8 vCPUs (AMD EPYC).", "one phase's r²SCAN+rVV10 relaxations in our DFT code as a clamped film, with starts and steps from PET-MAD (95 atoms): 255 s on 8 vCPUs (Intel Xeon).", "r²SCAN+rVV10 relaxations and responses to fields and strains, for 1 phase, in our DFT code (95 atoms): 1,166 s on 16 vCPUs (Intel Xeon).", "the phases relaxed again in r²SCAN, in our DFT code, with steps from PET-MAD (95 atoms): 69 s on 8 vCPUs (AMD EPYC).", "r²SCAN relaxations and responses to fields and strains, for 1 phase, in our DFT code (95 atoms): 376 s on 16 vCPUs (AMD EPYC).", "the phases relaxed again in PBEsol, in our DFT code, with steps from PET-MAD (95 atoms): 120 s on 8 vCPUs (Intel Xeon).", "PBEsol relaxations and responses to fields and strains, for 1 phase, in our DFT code (95 atoms): 674 s on 16 vCPUs (AMD EPYC 9755).", "the phases relaxed again in LDA, in our DFT code, with steps from PET-MAD (95 atoms): 52 s on 8 vCPUs (AMD EPYC).", "LDA relaxations and responses to fields and strains, for 1 phase, in our DFT code (95 atoms): 228 s on 16 vCPUs (AMD EPYC).", "HSE06 single points in our DFT code, with a search for lower electronic states (95 atoms): 12 s on one H100."]}